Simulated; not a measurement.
{"formula": "YMgSn", "space_group": "Pnma", "property": "Bader charges", "method": {"name": "r²SCAN, with Bader's analysis of the density", "program": "our DFT code", "known_error": "In our tests on over 100 crystals, our DFT code's and VASP's mean charges of an element differed by 0.01 e in the median, and by about 0.3 e at most, in perchlorates, where our DFT code's match a calculation with all the electrons."}, "notes": ["A Bader charge is not an oxidation state: in a salt it's usually smaller, and in an alloy it also counts how the atoms share the space.", "Our own script averages the atoms' charges, and gives any maximum of the density on a bond between two like atoms of a non-metal or metalloid to those atoms.", "Electrons between the atoms, as in an electride, count as an atom's unless the density has a maximum there.", "The values leave out spin–orbit coupling."], "caution": "The crystal's structure or ground state is in some doubt; see the notes after the results.", "structure": {"cell": {"a": 7.529, "b": 4.486, "c": 9.02}, "sites": [["Y", "4c", 0.0295, 0.25, 0.1746], ["Mg", "4c", 0.1468, 0.25, 0.5623], ["Sn", "4c", 0.2631, 0.25, 0.8752]], "relaxed_in": "r²SCAN", "starting_structure": "a calculated one from the Open Quantum Materials Database"}, "values": {"mean_charges_e": {"Y": 1.47, "Mg": 1.41, "Sn": -2.88}, "mean_basin_volumes_Å3": {"Y": 19.2, "Mg": 8.2, "Sn": 48.8}}, "ground_state": {"method": "r²SCAN", "program": "our DFT code", "energy_above_hull_meV_per_atom": 41, "magnetic_order": "ferromagnetic"}, "notes_on_the_results": {"notes": ["The remaining notes are on the crystal's structure and ground state.", "The crystal lies 41 meV per atom above another structure of this formula, one built by analogy with a form of TbMgSn, in space group I4/mmm.", "DFT often gives a metal weak moments that the real one lacks, so this one's may not be real."]}, "run_times": {"this_property": ["Our DFT code, r²SCAN single point with Bader charges, 2 runs (12 atoms, 320 k-points, spin-polarised): 45 s each on 16 vCPUs (AMD EPYC)."]}}